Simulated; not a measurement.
{"formula": "Sb2S3", "space_group": "P-1", "property": "point defect", "of": {"defect": "Te on Sb's site", "site": ["Sb", "2i", 0.3882, 0.3664, 0.8343]}, "method": {"name": "r²SCAN+rVV10 supercell at one k-point, searched from several starting structures in PBEsol, corrected for its size, and set against HSE06's band edges", "program": "VASP 6.6.1, with our DFT code for the band edges and the permittivity, and pydefect 0.10.1 for the correction"}, "notes": ["Charges from +1 to −3 were calculated, in a supercell of 60 atoms whose images lie 10.9 Å apart. There, at one mean-value k-point, away from Γ, VASP relaxed 21 defect structures with PBEsol, and then, with r²SCAN+rVV10, the best at each charge that the defect held. A relaxation stops, often at its first step in the second functional, once it is predicted to gain under 4 meV more in the first or 8 meV in the second, and that gain is counted. One that runs out of steps may have up to 50 meV left. The size correction (after Kumagai and Oba) uses a static permittivity of 8.0 to 12.2 by axis. Of three sites it is on the one that is lowest at a charge of +1, by 0.00 and 0.05 eV in PBEsol. Its other charges were started only there, and on another site its levels may differ. Of the four sites that Sb has, only three were calculated.", "Only the nearest neighbours are listed, so longer bonds may be left out.", "The remaining notes are on the crystal's structure and ground state.", "The gap in r²SCAN+rVV10 is typically 20 to 30% too narrow, by our tests."], "caution": "Some of these results are doubtful; see the notes after them.", "values": {"stable_charges": null, "transition_levels": null, "formation_energy_with_fermi_level_at_valence_band_top_eV": null, "formation_energy_with_fermi_level_in_mid_gap_eV": null}, "structure": {"cell": {"a": 6.211, "b": 8.804, "c": 10.501, "alpha": 100.19, "beta": 97.85, "gamma": 89.09}, "sites": [["Sb", "2i", 0.0624, 0.1378, 0.1507], ["Sb", "2i", 0.1632, 0.8184, 0.3454], ["Sb", "2i", 0.42, 0.6965, 0.6632], ["Sb", "2i", 0.3882, 0.3664, 0.8343], ["S", "2i", 0.0593, 0.0904, 0.3766], ["S", "2i", 0.0383, 0.27, 0.8752], ["S", "2i", 0.2321, 0.394, 0.2366], ["S", "2i", 0.2777, 0.4308, 0.6141], ["S", "2i", 0.3106, 0.7678, 0.8841], ["S", "2i", 0.4879, 0.892, 0.2608]], "relaxed_in": "r²SCAN+rVV10", "starting_structure": "a guess, made by putting other elements into another crystal's structure, and relaxing or resizing it with learned potentials"}, "ground_state": {"method": "r²SCAN+rVV10", "program": "our DFT code", "energy_above_hull_meV_per_atom": 39, "magnetic_order": "none"}, "notes_on_the_results": {"notes": ["The band edges are HSE06's, by our DFT code, 2.4 eV apart. Aligned by the mean electrostatic potential, HSE06's valence-band top lies 0.32 eV below r²SCAN+rVV10's, and its conduction-band bottom 0.18 eV above r²SCAN+rVV10's, whose gap is 1.94 eV with the supercell's settings. These values leave out spin–orbit coupling, which narrows the ground state's gap by 0.03 eV. Unless it is said below, a deep level stays put while those edges move, so its depth changes by that edge's shift.", "The defect's levels aren't settled, since at a charge of −3 the whole cell rearranged. Started from the same rearrangement, the perfect supercell gains nothing that matters in PBEsol, so the rearrangement is the defect's own, and reaches too far for this cell.", "The study goes on without counting those runs of the defect, so none of the numbers below is settled. That leaves no calculated state at a charge of −3, though one there may be stable. It may lie far lower, so any formation energy below may be far too high, and any charge beyond those that were calculated is a guess. As the Fermi level rises through the gap, the defect's charge goes from +1 to −1, then −2. (+1/−1) lies 1.40 eV above the valence-band top and 1.04 eV below the conduction-band bottom. It takes more than one electron at once, but there the charge 0 lies 0.05 eV higher, so near that a negative U isn't shown. (−1/−2) lies 2.11 eV above the valence-band top and 0.33 eV below the conduction-band bottom. A missing state could only deepen the donor level.", "At a charge of +1, it has 3 S at 2.40 Å, where Sb had 3 S at 2.47 Å. At a charge of −1, it has 2 S at 2.40 to 2.44 Å, where Sb had 3 S at 2.47 Å (of which 1 S is now 3.47 Å away), and lies 0.3 Å off the site, and one S atom has moved 1.3 Å away from the defect's site. At a charge of −2, with one unpaired electron and 64% of the atoms' spin on one Te and one S, it has 2 S at 2.42 to 2.94 Å, where Sb had 3 S at 2.47 Å (of which 1 S is now 3.13 Å away), and lies 1.1 Å off the site, and one S atom has moved 1.1 Å away from the defect's site.", "Formation energy, not settled: 0.94 eV with the Fermi level in mid-gap (−0.28 eV at the valence-band top and −0.26 eV at the conduction-band bottom), under the conditions of growth that favour the defect most, with chemical potentials, counted from the elements at 0 K, of 0.00 eV for Te and −0.47 eV for Sb, in equilibrium with elemental Te and solid SbS₂ (structure by analogy). Where the energy is below zero, the defect would form until it had moved the Fermi level.", "At a charge of −1 the defect can capture a hole from the valence-band top, which frees 1.35 eV. Its luminescence isn't settled, since its levels aren't, so these numbers are only for information. The atoms then move, by 17.4 amu^½ Å in mass-weighted distance, and give 0.67 eV to phonons, so the emission peaks at 0.68 eV. Of that relaxation, 0.06 eV is the correction for the cell's size, mostly for the ions' polarisation beyond it. The motion and its forces are only those within the cell. By the forces that set off that motion, the phonons' mean energy is 11 meV, and so the Huang–Rhys factor is 59. That makes the band 0.20 eV wide at half its height in the cold, and 0.44 eV at 300 K. The two states' parabolas cross 0.17 eV up, which is the classical barrier to capture without light. Any error in HSE06's gap passes into these energies. This capture is at the level (0/−1), 1.35 eV above the valence-band top and 1.09 eV below the conduction-band bottom. That isn't among the levels above, since the state at a charge of 0 misses being stable by 0.05 eV where it comes nearest. In that state, with one unpaired electron and 80% of the atoms' spin on one Te and one S, it has 2 S at 2.39 to 2.43 Å, where Sb had 3 S at 2.47 Å (of which 1 S is now 2.99 Å away).", "At a charge of −3 at least one starting structure didn't settle, or rearranged the whole cell, and is left out.", "These further numbers aren't settled. A state at a charge of −3 isn't counted, since the whole cell rearranged. If it is counted, then by r²SCAN+rVV10's own states, at +1, 0, −1, −2 and −3, (−1/−3) lies 0.51 eV below the conduction-band bottom.", "The remaining notes are on the crystal's structure and ground state.", "The crystal lies 39 meV per atom above another structure of this formula, one from the Materials Project in space group Pnma, whose strongest bonds, judged by their lengths, form chains."], "on_the_method": {"known_error": "Twenty donors' levels were 0.15 eV from measured ones on average, but the seven deeper than 0.1 eV were 0.4 off and the worst 1.4; formation energies were 0.5 eV off for Schottky and Frenkel pairs, nearly all in halides, and a like calculation of neutral oxygen vacancies was 0.8 eV off."}}, "run_times": {"this_property": ["Our DFT code, r²SCAN single point (20 atoms, 24 k-points): 18 s on 4 vCPUs (AMD EPYC).", "Our DFT code, r²SCAN single point (20 atoms, 72 k-points): 14 s on 16 vCPUs (AMD EPYC).", "Our DFT code, r²SCAN single point with band energies, 3 runs (20 atoms, 24 k-points): from 9 s (bands at 15 k-points) to 14 s (bands at 45 k-points) on 16 vCPUs (AMD EPYC), summing to 36 s.", "Our DFT code, HSE06 single point with band energies (20 atoms, 24 k-points, bands at 4 k-points): 4.2 min on 32 vCPUs (AMD EPYC).", "Our DFT code, r²SCAN single point with band energies (20 atoms, 40 k-points, bands at 4 k-points): 11 s on 16 vCPUs (AMD EPYC).", "Our DFT code, r²SCAN DFPT Γ-point phonons, permittivity and Born charges with their ground state (20 atoms, 36 k-points, further k-points of its own for the field's response): 2.2 min on 16 vCPUs (AMD EPYC).", "pydefect, finite-size charge corrections, 23 runs: 2 to 4 s each on 4 vCPUs, summing to 58 s.", "Its runs, timed or not, include those on the perfect crystal, and any on an element, but not those behind its hull of competing phases."]}}